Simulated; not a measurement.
{"formula": "Mn2N", "space_group": "Pbcn", "property": "vacancy", "of": {"defect": "Mn vacancy", "charge": 0}, "method": {"name": "r²SCAN supercell, relaxed in a fixed cell", "program": "dft", "known_error": "In 25 pure metals the vacancy's energy was 0.3 eV from the measured one on average and up to 1.1 eV off; no alloy or metallic compound was checked, and of magnetic compounds only two oxides, whose O vacancies were 0.3 and 0.9 eV too high."}, "notes": ["It is in an antiferromagnetic supercell of 96 atoms that repeats every 10.9 Å.", "In the compound the chemical potential of Mn is at most its element's, and wherever it is lower, the vacancy costs less by as much.", "The remaining notes are on the crystal's structure and ground state.", "r²SCAN can give a metal moments that are too large, or that the real one lacks, and can choose the wrong order.", "r²SCAN's large moments on Mn made several metals' volumes over 5% too large in our tests."], "caution": "The crystal's structure or ground state is in some doubt; see the notes after the results.", "structure": {"cell": {"a": 4.641, "b": 5.756, "c": 4.984}, "sites": [["Mn", "8d", 0.2473, 0.1255, 0.0874], ["N", "4c", 0, 0.3705, 0.25]], "relaxed_in": "r²SCAN", "starting_structure": "a calculated one from the Materials Project"}, "values": {"formation_energy_with_its_atom_put_in_its_element_eV": 1.28, "the_same_with_no_atom_moved_eV": 1.59, "element_as": "antiferromagnetic δ-Mn (space group Im-3m, lower in r²SCAN than its usual form)", "change_of_net_moment_muB": 4.2}, "ground_state": {"method": "r²SCAN", "program": "dft", "energy_above_hull_meV_per_atom": 38, "magnetic_order": "antiferromagnetic"}, "notes_on_the_results": {"notes": ["A magnetic order or a slight distortion makes its Mn atoms unlike, and this is the cheapest that was calculated.", "Relaxing moves the nearest atoms: 3 N by 0.09 Å outwards on average.", "A learned potential (PET-OMat) gave DFT its first guesses, and found no other low minimum by pushing the atoms around this vacancy. Also relaxed: another Mn, 0.16 eV higher (its largest move is N's 0.14 Å). That comparison is only on the relaxation's coarser k-points.", "The remaining notes are on the crystal's structure and ground state.", "Another structure of this formula, one built by analogy in space group P4_2/mnm, lies 33 meV per atom below the crystal.", "A non-collinear magnetic order, of which none was calculated, is likely to be lower.", "In its magnetic order, a distortion strains the crystal by up to 0.2% and shifts atoms by up to 0.04 Å, which is averaged out in the structure that is given."]}, "run_times": {"this_property": ["The learned potential PET-OMat, relaxations of a supercell with a vacancy (95 atoms, 2 defect positions): 47 s on 16 vCPUs (AMD EPYC).", "r²SCAN relaxation in a fixed cell, 3 runs (16 k-points, spin-polarised, 5 steps): from 4.0 min to 4.3 min (both of those: 95 atoms) on 16 vCPUs (AMD EPYC), summing to 12 min.", "r²SCAN single point, 4 runs (spin-polarised): from 32 s (24 atoms, 64 k-points) to 3.0 min (95 atoms, 16 k-points) on 16 vCPUs (AMD EPYC), summing to 6.6 min.", "r²SCAN single point (95 atoms, 150 k-points, spin-polarised): 22 min on 32 vCPUs (Intel Xeon).", "Together these used 17 vCPU-hours.", "Its runs, timed or not, include those on the perfect crystal, but not any shared ones behind its element's energy."]}}